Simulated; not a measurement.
{"material": "monolayer MoTe₂ on Ti(11-20)", "family": "contacts to monolayer semiconductors", "design": {"channel": "MoTe2", "contact": "Ti", "face": "(11-20)"}, "system": "monolayer MoTe₂ on Ti(11-20)", "channel": "MoTe₂", "contact": "Ti", "contact_structure": "hcp", "contact_face": "(11-20)", "method": "One unstrained sheet on a slab of the contact, relaxed in r²SCAN+rVV10 by our DFT code, with 0.1 eV of Gaussian smearing, from a structure that the learned potential PET-MAD had chosen and relaxed. The free sheet's HSE06 band edges, with spin–orbit shifts from r²SCAN in VASP, are placed by the electrostatic potential at the sheet's innermost atoms. The values are the cells' weighted mean.", "check_against_measurements": {"summary": "Against published spectra of 18 monolayers on clean conductors (such as those of Bruix et al.), hole barriers were 0.20 eV off (root mean square, and 0.64 at worst), and the change from one channel to another 0.13 eV off, while three monolayer transistors' electron barriers (Xing et al. and Liu et al.) were 0.16 to 0.63 eV under the calculated ones. The change from one contact to another is much less sure: in those spectra it was 0.23 eV off, no better than predicting no change (0.20), and in devices, mostly of thicker flakes that were calculated as one sheet, it was 0.34 eV off against 0.42, a gain that rests on one laboratory's series, with only 5 of 14 large calculated changes measured at half their size or more. One more measured contact gave no result, as its relaxation didn't settle. A later comparison, with one spectrum each of MoSSe, WSSe, PtTe₂, phosphorene, arsenene and PbI₂ (such as that of Sakano et al.), was worse: their hole barriers were 0.38 eV off (0.73 for phosphorene), and a change of channel 0.41 eV, against 0.73 for predicting none. Beyond those, only the dichalcogenides of Mo and W, PtSe₂, InSe and GaSe were compared. The other properties, the metallic compounds and most of the other contacts weren't.", "properties": {"electron barrier": {"bar": "missed, with an error of 0.23 eV in a change of contact in spectra, against 0.20 for predicting no change, though it met the bar in devices and, over all the spectra, for a change of channel", "least_change_taken_as_resolved": "0.45 eV"}, "hole barrier": {"bar": "missed, with an error of 0.23 eV in a change of contact in spectra, against 0.20 for predicting no change, though it met the bar in devices and, over all the spectra, for a change of channel", "least_change_taken_as_resolved": "0.45 eV"}}, "failed": {"a barrier's change between two contacts, against spectra": "an error in a change of 0.23 eV, against a bar of 0.40 and 0.20 for predicting no change, though it beat that against devices"}}, "limits": "This is an ideal, clean and static contact to an undoped sheet, unlike a metal that is evaporated straight onto one. The free sheet's edges are moved rigidly, which leaves out the contact's screening of the gap and the mixing of their states. Barriers read from transistors can be far lower. Only pure Fe, Co and Ni have spin, and no charge density wave is looked for, though a contact's free top layer can relax into one. The sheet can shift one thin slab's work function by up to about 0.3 eV.", "caution": "Some of these results are doubtful; see the notes after them.", "definitions": "The electron barrier is the sheet's conduction edge less the Fermi level, and the hole barrier the Fermi level less its valence edge. The spacing is between the two facing planes of atoms. The work of separation parts the two without letting either relax.", "free_sheet": {"structure": "2H", "lattice_A": [3.539, 3.539], "ionisation_energy_eV": 5.079, "electron_affinity_eV": 3.703}, "values": {"electron_barrier_eV": 0.891, "hole_barrier_eV": 0.485, "work_function_of_slab_underside_eV": 3.268, "vacuum_level_change_on_adding_sheet_eV": 1.216, "rigid_work_of_separation_J_per_m2": 2.599, "spacing_between_outer_planes_A": 2.124}, "cells": [{"contact_thickness": "6 planes", "contact_strains": [0.018, -0.0349], "area_A2": 184.37, "weight": 0.5, "values": {"electron_barrier_eV": 0.892, "hole_barrier_eV": 0.483, "work_function_of_slab_underside_eV": 3.264, "vacuum_level_change_on_adding_sheet_eV": 1.219, "rigid_work_of_separation_J_per_m2": 2.604, "spacing_between_outer_planes_A": 2.122}, "largest_force_eV_per_A": 0.025, "structure_from_learned_potential": {"cell_A": [[-1.769, 9.194, 0.0], [-19.463, -3.065, 0.0], [0.0, 0.0, 27.692]], "symbols": ["Mo", "Te", "Te", "Mo", "Te", "Te", "Mo", "Te", "Te", "Mo", "Te", "Te", "Mo", "Te", "Te", "Mo", "Te", "Te", "Mo", "Te", "Te", "Mo", "Te", "Te", "Mo", "Te", "Te", "Mo", "Te", "Te", "Mo", "Te", "Te", "Mo", "Te", "Te", "Mo", "Te", "Te", "Mo", "Te", "Te", "Mo", "Te", "Te", "Mo", "Te", "Te", "Mo", "Te", "Te", "Ti", "Ti", "Ti", "Ti", "Ti", "Ti", "Ti", "Ti", "Ti", "Ti", "Ti", "Ti", "Ti", "Ti", "Ti", "Ti", "Ti", "Ti", "Ti", "Ti", "Ti", "Ti", "Ti", "Ti", "Ti", "Ti", "Ti", "Ti", "Ti", "Ti", "Ti", "Ti", "Ti", "Ti", "Ti", "Ti", "Ti", "Ti", "Ti", "Ti", "Ti", "Ti", "Ti", "Ti", "Ti", "Ti", "Ti", "Ti", "Ti", "Ti", "Ti", "Ti", "Ti", "Ti", "Ti", "Ti", "Ti", "Ti", "Ti", "Ti", "Ti", "Ti", "Ti", "Ti", "Ti", "Ti", "Ti", "Ti", "Ti", "Ti", "Ti", "Ti", "Ti", "Ti", "Ti", "Ti", "Ti", "Ti", "Ti", "Ti", "Ti", "Ti", "Ti", "Ti", "Ti", "Ti", "Ti", "Ti", "Ti", "Ti", "Ti", "Ti", "Ti", "Ti", "Ti", "Ti"], "positions_A": [[-32.374, 3.34, 18.196], [-32.964, 5.531, 19.846], [-32.732, 5.591, 16.677], [-34.879, 6.794, 18.015], [-34.595, 8.682, 19.935], [-34.513, 8.707, 15.825], [-29.415, 3.801, 18.846], [-29.301, 5.73, 20.692], [-29.009, 5.375, 15.611], [-30.708, 6.158, 18.448], [-31.249, 8.504, 20.141], [-30.923, 8.48, 16.91], [-32.841, 9.932, 18.31], [-32.888, 11.667, 20.393], [-32.847, 11.662, 15.742], [-26.008, 3.771, 18.794], [-25.725, 5.87, 20.526], [-25.978, 5.824, 17.037], [-27.631, 6.89, 18.902], [-27.534, 8.92, 20.628], [-27.706, 8.768, 16.909], [-29.312, 9.79, 18.786], [-29.425, 11.846, 20.626], [-29.517, 11.826, 17.062], [-22.137, 3.959, 18.442], [-22.141, 5.956, 20.272], [-22.55, 5.928, 16.658], [-24.044, 6.972, 18.614], [-23.912, 9.032, 20.354], [-24.256, 8.902, 16.642], [-25.856, 9.798, 18.662], [-25.698, 12.019, 20.309], [-25.983, 11.97, 17.016], [-19.114, 4.042, 18.135], [-18.642, 5.907, 19.997], [-18.964, 6.069, 15.89], [-20.521, 6.71, 18.263], [-20.41, 9.051, 19.839], [-20.638, 9.052, 16.77], [-22.558, 10.215, 18.313], [-22.157, 12.095, 20.188], [-22.623, 12.216, 16.15], [-14.897, 3.469, 17.978], [-15.182, 5.686, 19.686], [-15.167, 5.845, 16.659], [-17.248, 7.046, 18.007], [-16.886, 8.821, 19.997], [-17.113, 9.001, 15.781], [-18.354, 9.914, 18.071], [-18.729, 12.054, 19.735], [-18.945, 12.11, 16.6], [-15.798, 2.362, 14.312], [-10.864, 3.148, 14.428], [-6.044, 3.79, 14.275], [-1.123, 3.922, 14.548], [-14.789, -2.536, 14.375], [-10.17, -1.273, 14.3], [-5.166, -0.737, 14.251], [-0.209, 0.074, 14.2], [-12.951, 0.203, 14.397], [-8.354, 1.566, 14.354], [-3.506, 1.753, 14.136], [-18.064, -0.593, 14.177], [-14.097, 4.925, 14.28], [-9.123, 5.789, 14.391], [-4.52, 6.432, 14.246], [-18.731, 3.774, 14.429], [-17.948, 1.8, 12.708], [-13.154, 2.641, 12.852], [-8.258, 3.592, 12.729], [-3.391, 4.175, 12.828], [-17.063, -2.858, 12.859], [-12.229, -1.906, 12.694], [-7.448, -1.065, 12.778], [-2.433, -0.472, 12.702], [-15.687, -0.136, 12.857], [-10.925, 0.795, 12.723], [-6.115, 1.495, 12.702], [-1.279, 2.111, 12.647], [-16.686, 4.43, 12.71], [-11.789, 5.336, 12.82], [-6.97, 6.076, 12.749], [-1.928, 6.648, 13.054], [-0.885, 4.597, 11.342], [-15.482, 2.298, 11.342], [-10.616, 3.065, 11.342], [-5.75, 3.831, 11.342], [0.0, 0.0, 11.342], [-14.598, -2.298, 11.342], [-9.732, -1.532, 11.342], [-4.866, -0.766, 11.342], [-18.284, -0.511, 11.342], [-13.418, 0.255, 11.342], [-8.552, 1.022, 11.342], [-3.686, 1.788, 11.342], [-19.168, 4.086, 11.342], [-14.303, 4.852, 11.342], [-9.437, 5.619, 11.342], [-4.571, 6.385, 11.342], [-3.318, 4.214, 9.817], [-17.915, 1.915, 9.817], [-13.049, 2.682, 9.817], [-8.184, 3.448, 9.817], [-2.433, -0.383, 9.817], [-17.03, -2.682, 9.817], [-12.165, -1.915, 9.817], [-7.299, -1.149, 9.817], [-1.253, 2.171, 9.817], [-15.851, -0.128, 9.817], [-10.985, 0.638, 9.817], [-6.119, 1.405, 9.817], [-2.138, 6.768, 9.817], [-16.736, 4.469, 9.817], [-11.87, 5.236, 9.817], [-7.004, 6.002, 9.817], [-5.75, 3.831, 8.353], [-0.885, 4.597, 8.353], [-15.482, 2.298, 8.353], [-10.616, 3.065, 8.353], [-4.866, -0.766, 8.353], [0.0, 0.0, 8.353], [-14.598, -2.298, 8.353], [-9.732, -1.532, 8.353], [-3.686, 1.788, 8.353], [-18.284, -0.511, 8.353], [-13.418, 0.255, 8.353], [-8.552, 1.022, 8.353], [-4.571, 6.385, 8.353], [-19.168, 4.086, 8.353], [-14.303, 4.852, 8.353], [-9.437, 5.619, 8.353], [-8.184, 3.448, 7.0], [-3.318, 4.214, 7.0], [-17.915, 1.915, 7.0], [-13.049, 2.682, 7.0], [-7.299, -1.149, 7.0], [-2.433, -0.383, 7.0], [-17.03, -2.682, 7.0], [-12.165, -1.915, 7.0], [-6.119, 1.405, 7.0], [-1.253, 2.171, 7.0], [-15.851, -0.128, 7.0], [-10.985, 0.638, 7.0], [-7.004, 6.002, 7.0], [-2.138, 6.768, 7.0], [-16.736, 4.469, 7.0], [-11.87, 5.236, 7.0]]}, "structure_after_dft": {"cell_A": [[-1.769, 9.194, 0.0], [-19.463, -3.065, 0.0], [0.0, 0.0, 27.692]], "symbols": ["Mo", "Te", "Te", "Mo", "Te", "Te", "Mo", "Te", "Te", "Mo", "Te", "Te", "Mo", "Te", "Te", "Mo", "Te", "Te", "Mo", "Te", "Te", "Mo", "Te", "Te", "Mo", "Te", "Te", "Mo", "Te", "Te", "Mo", "Te", "Te", "Mo", "Te", "Te", "Mo", "Te", "Te", "Mo", "Te", "Te", "Mo", "Te", "Te", "Mo", "Te", "Te", "Mo", "Te", "Te", "Ti", "Ti", "Ti", "Ti", "Ti", "Ti", "Ti", "Ti", "Ti", "Ti", "Ti", "Ti", "Ti", "Ti", "Ti", "Ti", "Ti", "Ti", "Ti", "Ti", "Ti", "Ti", "Ti", "Ti", "Ti", "Ti", "Ti", "Ti", "Ti", "Ti", "Ti", "Ti", "Ti", "Ti", "Ti", "Ti", "Ti", "Ti", "Ti", "Ti", "Ti", "Ti", "Ti", "Ti", "Ti", "Ti", "Ti", "Ti", "Ti", "Ti", "Ti", "Ti", "Ti", "Ti", "Ti", "Ti", "Ti", "Ti", "Ti", "Ti", "Ti", "Ti", "Ti", "Ti", "Ti", "Ti", "Ti", "Ti", "Ti", "Ti", "Ti", "Ti", "Ti", "Ti", "Ti", "Ti", "Ti", "Ti", "Ti", "Ti", "Ti", "Ti", "Ti", "Ti", "Ti", "Ti", "Ti", "Ti", "Ti", "Ti", "Ti", "Ti", "Ti", "Ti", "Ti", "Ti"], "positions_A": [[-32.35, 3.25, 18.289], [-33.033, 5.499, 19.881], [-32.634, 5.517, 16.728], [-34.93, 6.631, 17.992], [-34.561, 8.625, 19.824], [-34.575, 8.681, 15.74], [-29.466, 3.879, 18.999], [-29.352, 5.729, 20.904], [-29.027, 5.32, 15.525], [-30.671, 6.282, 18.635], [-31.291, 8.546, 20.297], [-31.03, 8.458, 16.932], [-32.72, 10.129, 18.44], [-32.936, 11.729, 20.57], [-32.849, 11.59, 15.748], [-26.068, 3.624, 18.792], [-25.803, 5.777, 20.473], [-26.124, 5.715, 17.09], [-27.836, 6.785, 18.923], [-27.549, 8.82, 20.626], [-27.822, 8.67, 16.904], [-29.387, 9.681, 18.826], [-29.459, 11.758, 20.671], [-29.697, 11.775, 17.162], [-22.218, 3.752, 18.335], [-22.229, 5.804, 20.15], [-22.778, 5.748, 16.517], [-24.122, 6.872, 18.544], [-23.947, 8.93, 20.282], [-24.341, 8.819, 16.611], [-25.918, 9.722, 18.621], [-25.747, 11.924, 20.285], [-26.155, 11.839, 16.931], [-19.264, 3.867, 18.009], [-18.728, 5.809, 19.78], [-18.963, 5.993, 15.882], [-20.68, 6.589, 18.095], [-20.483, 8.924, 19.7], [-20.733, 8.972, 16.651], [-22.63, 10.135, 18.242], [-22.231, 11.994, 20.124], [-22.741, 12.192, 15.937], [-14.938, 3.335, 17.907], [-15.256, 5.579, 19.631], [-15.116, 5.756, 16.634], [-17.229, 7.044, 17.916], [-16.971, 8.768, 19.973], [-17.064, 8.944, 15.722], [-18.376, 9.791, 17.964], [-18.832, 11.946, 19.615], [-18.997, 12.041, 16.506], [-15.798, 2.329, 14.264], [-10.896, 3.06, 14.374], [-6.055, 3.846, 14.325], [-1.206, 3.83, 14.53], [-14.743, -2.593, 14.364], [-10.17, -1.334, 14.267], [-5.161, -0.735, 14.242], [-0.196, 0.301, 14.26], [-12.856, 0.181, 14.448], [-8.306, 1.587, 14.385], [-3.559, 1.774, 14.106], [-18.097, -0.456, 14.078], [-14.083, 4.942, 14.189], [-9.09, 5.704, 14.375], [-4.483, 6.523, 14.286], [-18.76, 3.744, 14.354], [-17.913, 1.837, 12.634], [-13.152, 2.635, 12.802], [-8.218, 3.559, 12.708], [-3.43, 4.201, 12.789], [-17.084, -2.784, 12.871], [-12.22, -1.893, 12.674], [-7.411, -1.087, 12.728], [-2.47, -0.436, 12.742], [-15.656, -0.194, 12.856], [-10.939, 0.744, 12.698], [-6.108, 1.473, 12.698], [-1.322, 2.145, 12.602], [-16.688, 4.422, 12.683], [-11.78, 5.281, 12.783], [-6.97, 6.09, 12.748], [-2.008, 6.767, 12.923], [-0.885, 4.597, 11.309], [-15.482, 2.298, 11.309], [-10.616, 3.065, 11.309], [-5.75, 3.831, 11.309], [0.0, 0.0, 11.309], [-14.598, -2.298, 11.309], [-9.732, -1.532, 11.309], [-4.866, -0.766, 11.309], [-18.284, -0.511, 11.309], [-13.418, 0.255, 11.309], [-8.552, 1.022, 11.309], [-3.686, 1.788, 11.309], [-19.168, 4.086, 11.309], [-14.303, 4.852, 11.309], [-9.437, 5.619, 11.309], [-4.571, 6.385, 11.309], [-3.318, 4.214, 9.85], [-17.915, 1.915, 9.85], [-13.049, 2.682, 9.85], [-8.184, 3.448, 9.85], [-2.433, -0.383, 9.85], [-17.03, -2.682, 9.85], [-12.165, -1.915, 9.85], [-7.299, -1.149, 9.85], [-1.253, 2.171, 9.85], [-15.851, -0.128, 9.85], [-10.985, 0.638, 9.85], [-6.119, 1.405, 9.85], [-2.138, 6.768, 9.85], [-16.736, 4.469, 9.85], [-11.87, 5.236, 9.85], [-7.004, 6.002, 9.85], [-5.75, 3.831, 8.408], [-0.885, 4.597, 8.408], [-15.482, 2.298, 8.408], [-10.616, 3.065, 8.408], [-4.866, -0.766, 8.408], [0.0, 0.0, 8.408], [-14.598, -2.298, 8.408], [-9.732, -1.532, 8.408], [-3.686, 1.788, 8.408], [-18.284, -0.511, 8.408], [-13.418, 0.255, 8.408], [-8.552, 1.022, 8.408], [-4.571, 6.385, 8.408], [-19.168, 4.086, 8.408], [-14.303, 4.852, 8.408], [-9.437, 5.619, 8.408], [-8.184, 3.448, 7.047], [-3.318, 4.214, 7.047], [-17.915, 1.915, 7.047], [-13.049, 2.682, 7.047], [-7.299, -1.149, 7.047], [-2.433, -0.383, 7.047], [-17.03, -2.682, 7.047], [-12.165, -1.915, 7.047], [-6.119, 1.405, 7.047], [-1.253, 2.171, 7.047], [-15.851, -0.128, 7.047], [-10.985, 0.638, 7.047], [-7.004, 6.002, 7.047], [-2.138, 6.768, 7.047], [-16.736, 4.469, 7.047], [-11.87, 5.236, 7.047]]}}, {"contact_thickness": "7 planes", "contact_strains": [0.018, -0.0349], "area_A2": 184.37, "weight": 0.5, "values": {"electron_barrier_eV": 0.89, "hole_barrier_eV": 0.486, "work_function_of_slab_underside_eV": 3.271, "vacuum_level_change_on_adding_sheet_eV": 1.212, "rigid_work_of_separation_J_per_m2": 2.594, "spacing_between_outer_planes_A": 2.125}, "largest_force_eV_per_A": 0.026, "structure_from_learned_potential": {"cell_A": [[-1.769, 9.194, 0.0], [-19.463, -3.065, 0.0], [0.0, 0.0, 29.172]], "symbols": ["Mo", "Te", "Te", "Mo", "Te", "Te", "Mo", "Te", "Te", "Mo", "Te", "Te", "Mo", "Te", "Te", "Mo", "Te", "Te", "Mo", "Te", "Te", "Mo", "Te", "Te", "Mo", "Te", "Te", "Mo", "Te", "Te", "Mo", "Te", "Te", "Mo", "Te", "Te", "Mo", "Te", "Te", "Mo", "Te", "Te", "Mo", "Te", "Te", "Mo", "Te", "Te", "Mo", "Te", "Te", "Ti", "Ti", "Ti", "Ti", "Ti", "Ti", "Ti", "Ti", "Ti", "Ti", "Ti", "Ti", "Ti", "Ti", "Ti", "Ti", "Ti", "Ti", "Ti", "Ti", "Ti", "Ti", "Ti", "Ti", "Ti", "Ti", "Ti", "Ti", "Ti", "Ti", "Ti", "Ti", "Ti", "Ti", "Ti", "Ti", "Ti", "Ti", "Ti", "Ti", "Ti", "Ti", "Ti", "Ti", "Ti", "Ti", "Ti", "Ti", "Ti", "Ti", "Ti", "Ti", "Ti", "Ti", "Ti", "Ti", "Ti", "Ti", "Ti", "Ti", "Ti", "Ti", "Ti", "Ti", "Ti", "Ti", "Ti", "Ti", "Ti", "Ti", "Ti", "Ti", "Ti", "Ti", "Ti", "Ti", "Ti", "Ti", "Ti", "Ti", "Ti", "Ti", "Ti", "Ti", "Ti", "Ti", "Ti", "Ti", "Ti", "Ti", "Ti", "Ti", "Ti", "Ti", "Ti", "Ti", "Ti", "Ti", "Ti", "Ti", "Ti", "Ti", "Ti", "Ti", "Ti", "Ti", "Ti", "Ti", "Ti", "Ti", "Ti", "Ti"], "positions_A": [[-37.366, 5.354, 20.38], [-37.266, 7.383, 22.105], [-37.442, 7.232, 18.385], [-39.043, 8.259, 20.265], [-39.156, 10.314, 22.106], [-39.245, 10.295, 18.541], [-33.782, 5.432, 20.093], [-33.645, 7.497, 21.828], [-33.987, 7.367, 18.12], [-35.59, 8.26, 20.138], [-35.43, 10.482, 21.786], [-35.714, 10.436, 18.496], [-37.508, 11.436, 20.274], [-37.231, 13.53, 22.008], [-37.484, 13.484, 18.513], [-30.26, 5.177, 19.744], [-30.144, 7.521, 21.318], [-30.369, 7.521, 18.251], [-32.29, 8.685, 19.79], [-31.892, 10.561, 21.669], [-32.356, 10.687, 17.623], [-33.639, 11.621, 19.921], [-33.649, 13.616, 21.753], [-34.055, 13.588, 18.135], [-26.984, 5.519, 19.49], [-26.624, 7.29, 21.482], [-26.845, 7.473, 17.259], [-28.085, 8.388, 19.553], [-28.466, 10.524, 21.22], [-28.681, 10.584, 18.083], [-30.621, 11.707, 19.618], [-30.15, 13.573, 21.479], [-30.466, 13.736, 17.368], [-22.646, 4.876, 19.678], [-23.232, 7.066, 21.33], [-23.006, 7.129, 18.162], [-25.152, 8.332, 19.503], [-24.867, 10.217, 21.422], [-24.785, 10.246, 17.312], [-26.403, 11.134, 19.465], [-26.687, 13.353, 21.17], [-26.672, 13.509, 18.143], [-19.683, 5.332, 20.325], [-19.571, 7.258, 22.172], [-19.283, 6.909, 17.092], [-20.977, 7.69, 19.928], [-21.517, 10.038, 21.621], [-21.194, 10.015, 18.394], [-23.117, 11.461, 19.79], [-23.157, 13.199, 21.871], [-23.117, 13.199, 17.226], [-15.778, 2.265, 15.759], [-10.851, 2.39, 16.028], [-6.07, 3.895, 15.799], [-1.136, 4.684, 15.915], [-14.9, -2.277, 15.732], [-9.939, -1.473, 15.682], [-5.06, -1.001, 15.858], [-0.444, 0.262, 15.784], [-13.24, 0.212, 15.616], [-8.325, 0.926, 15.663], [-3.219, 1.744, 15.881], [-18.081, 0.044, 15.844], [-14.24, 4.902, 15.73], [-8.999, 5.311, 15.909], [-4.363, 6.463, 15.766], [-18.855, 4.261, 15.876], [-17.998, 2.066, 14.215], [-13.13, 2.638, 14.303], [-8.223, 3.327, 14.197], [-3.429, 4.178, 14.329], [-17.188, -2.594, 14.257], [-12.165, -2.006, 14.182], [-7.332, -1.326, 14.33], [-2.506, -0.372, 14.18], [-15.842, -0.036, 14.189], [-11.006, 0.575, 14.136], [-5.951, 1.398, 14.331], [-1.189, 2.335, 14.207], [-16.699, 4.544, 14.23], [-11.657, 5.11, 14.522], [-6.947, 5.964, 14.194], [-2.052, 6.872, 14.298], [-0.885, 4.597, 12.815], [-15.482, 2.298, 12.815], [-10.616, 3.065, 12.815], [-5.75, 3.831, 12.815], [0.0, 0.0, 12.815], [-14.598, -2.298, 12.815], [-9.732, -1.532, 12.815], [-4.866, -0.766, 12.815], [-18.284, -0.511, 12.815], [-13.418, 0.255, 12.815], [-8.552, 1.022, 12.815], [-3.686, 1.788, 12.815], [-19.168, 4.086, 12.815], [-14.303, 4.852, 12.815], [-9.437, 5.619, 12.815], [-4.571, 6.385, 12.815], [-3.318, 4.214, 11.331], [-17.915, 1.915, 11.331], [-13.049, 2.682, 11.331], [-8.184, 3.448, 11.331], [-2.433, -0.383, 11.331], [-17.03, -2.682, 11.331], [-12.165, -1.915, 11.331], [-7.299, -1.149, 11.331], [-1.253, 2.171, 11.331], [-15.851, -0.128, 11.331], [-10.985, 0.638, 11.331], [-6.119, 1.405, 11.331], [-2.138, 6.768, 11.331], [-16.736, 4.469, 11.331], [-11.87, 5.236, 11.331], [-7.004, 6.002, 11.331], [-5.75, 3.831, 9.812], [-0.885, 4.597, 9.812], [-15.482, 2.298, 9.812], [-10.616, 3.065, 9.812], [-4.866, -0.766, 9.812], [0.0, 0.0, 9.812], [-14.598, -2.298, 9.812], [-9.732, -1.532, 9.812], [-3.686, 1.788, 9.812], [-18.284, -0.511, 9.812], [-13.418, 0.255, 9.812], [-8.552, 1.022, 9.812], [-4.571, 6.385, 9.812], [-19.168, 4.086, 9.812], [-14.303, 4.852, 9.812], [-9.437, 5.619, 9.812], [-8.184, 3.448, 8.35], [-3.318, 4.214, 8.35], [-17.915, 1.915, 8.35], [-13.049, 2.682, 8.35], [-7.299, -1.149, 8.35], [-2.433, -0.383, 8.35], [-17.03, -2.682, 8.35], [-12.165, -1.915, 8.35], [-6.119, 1.405, 8.35], [-1.253, 2.171, 8.35], [-15.851, -0.128, 8.35], [-10.985, 0.638, 8.35], [-7.004, 6.002, 8.35], [-2.138, 6.768, 8.35], [-16.736, 4.469, 8.35], [-11.87, 5.236, 8.35], [-10.616, 3.065, 7.0], [-5.75, 3.831, 7.0], [-0.885, 4.597, 7.0], [-15.482, 2.298, 7.0], [-9.732, -1.532, 7.0], [-4.866, -0.766, 7.0], [0.0, 0.0, 7.0], [-14.598, -2.298, 7.0], [-8.552, 1.022, 7.0], [-3.686, 1.788, 7.0], [-18.284, -0.511, 7.0], [-13.418, 0.255, 7.0], [-9.437, 5.619, 7.0], [-4.571, 6.385, 7.0], [-19.168, 4.086, 7.0], [-14.303, 4.852, 7.0]]}, "structure_after_dft": {"cell_A": [[-1.769, 9.194, 0.0], [-19.463, -3.065, 0.0], [0.0, 0.0, 29.172]], "symbols": ["Mo", "Te", "Te", "Mo", "Te", "Te", "Mo", "Te", "Te", "Mo", "Te", "Te", "Mo", "Te", "Te", "Mo", "Te", "Te", "Mo", "Te", "Te", "Mo", "Te", "Te", "Mo", "Te", "Te", "Mo", "Te", "Te", "Mo", "Te", "Te", "Mo", "Te", "Te", "Mo", "Te", "Te", "Mo", "Te", "Te", "Mo", "Te", "Te", "Mo", "Te", "Te", "Mo", "Te", "Te", "Ti", "Ti", "Ti", "Ti", "Ti", "Ti", "Ti", "Ti", "Ti", "Ti", "Ti", "Ti", "Ti", "Ti", "Ti", "Ti", "Ti", "Ti", "Ti", "Ti", "Ti", "Ti", "Ti", "Ti", "Ti", "Ti", "Ti", "Ti", "Ti", "Ti", "Ti", "Ti", "Ti", "Ti", "Ti", "Ti", "Ti", "Ti", "Ti", "Ti", "Ti", "Ti", "Ti", "Ti", "Ti", "Ti", "Ti", "Ti", "Ti", "Ti", "Ti", "Ti", "Ti", "Ti", "Ti", "Ti", "Ti", "Ti", "Ti", "Ti", "Ti", "Ti", "Ti", "Ti", "Ti", "Ti", "Ti", "Ti", "Ti", "Ti", "Ti", "Ti", "Ti", "Ti", "Ti", "Ti", "Ti", "Ti", "Ti", "Ti", "Ti", "Ti", "Ti", "Ti", "Ti", "Ti", "Ti", "Ti", "Ti", "Ti", "Ti", "Ti", "Ti", "Ti", "Ti", "Ti", "Ti", "Ti", "Ti", "Ti", "Ti", "Ti", "Ti", "Ti", "Ti", "Ti", "Ti", "Ti", "Ti", "Ti", "Ti", "Ti"], "positions_A": [[-37.549, 5.265, 20.399], [-37.267, 7.298, 22.103], [-37.54, 7.147, 18.377], [-39.104, 8.155, 20.302], [-39.177, 10.236, 22.141], [-39.409, 10.249, 18.638], [-33.848, 5.34, 20.023], [-33.668, 7.404, 21.754], [-34.06, 7.291, 18.09], [-35.64, 8.2, 20.097], [-35.468, 10.401, 21.762], [-35.87, 10.318, 18.405], [-37.552, 11.301, 20.266], [-37.294, 13.447, 21.954], [-37.616, 13.386, 18.559], [-30.394, 5.071, 19.58], [-30.205, 7.403, 21.185], [-30.445, 7.447, 18.128], [-32.344, 8.612, 19.715], [-31.952, 10.467, 21.605], [-32.457, 10.659, 17.431], [-33.707, 11.424, 19.816], [-33.719, 13.476, 21.63], [-34.258, 13.42, 18.002], [-26.951, 5.521, 19.405], [-26.69, 7.244, 21.462], [-26.793, 7.416, 17.21], [-28.098, 8.264, 19.454], [-28.55, 10.423, 21.103], [-28.714, 10.513, 17.992], [-30.748, 11.538, 19.494], [-30.218, 13.478, 21.27], [-30.454, 13.658, 17.372], [-22.612, 4.791, 19.766], [-23.287, 7.04, 21.359], [-22.897, 7.059, 18.209], [-25.19, 8.173, 19.476], [-24.816, 10.165, 21.307], [-24.838, 10.221, 17.227], [-26.427, 11.008, 19.394], [-26.744, 13.252, 21.116], [-26.612, 13.425, 18.117], [-19.721, 5.42, 20.468], [-19.606, 7.269, 22.373], [-19.299, 6.862, 17.013], [-20.927, 7.821, 20.105], [-21.545, 10.085, 21.771], [-21.288, 10.001, 18.409], [-22.979, 11.665, 19.915], [-23.188, 13.269, 22.042], [-23.113, 13.134, 17.232], [-15.784, 2.313, 15.799], [-10.924, 2.305, 16.008], [-6.058, 3.862, 15.746], [-1.16, 4.61, 15.86], [-14.896, -2.252, 15.714], [-9.924, -1.231, 15.732], [-5.007, -1.053, 15.847], [-0.435, 0.206, 15.744], [-13.295, 0.246, 15.583], [-8.368, 1.066, 15.547], [-3.122, 1.722, 15.934], [-18.046, 0.057, 15.861], [-14.226, 4.969, 15.746], [-9.018, 5.28, 15.848], [-4.356, 6.48, 15.668], [-18.822, 4.183, 15.862], [-17.958, 2.038, 14.193], [-13.16, 2.672, 14.271], [-8.182, 3.37, 14.12], [-3.423, 4.167, 14.293], [-17.147, -2.614, 14.212], [-12.196, -1.973, 14.227], [-7.354, -1.262, 14.362], [-2.492, -0.352, 14.156], [-15.852, -0.054, 14.171], [-11.058, 0.613, 14.08], [-5.914, 1.339, 14.35], [-1.208, 2.288, 14.185], [-16.703, 4.563, 14.231], [-11.73, 5.232, 14.415], [-6.952, 5.954, 14.168], [-2.041, 6.821, 14.273], [-0.885, 4.597, 12.789], [-15.482, 2.298, 12.789], [-10.616, 3.065, 12.789], [-5.75, 3.831, 12.789], [0.0, 0.0, 12.789], [-14.598, -2.298, 12.789], [-9.732, -1.532, 12.789], [-4.866, -0.766, 12.789], [-18.284, -0.511, 12.789], [-13.418, 0.255, 12.789], [-8.552, 1.022, 12.789], [-3.686, 1.788, 12.789], [-19.168, 4.086, 12.789], [-14.303, 4.852, 12.789], [-9.437, 5.619, 12.789], [-4.571, 6.385, 12.789], [-3.318, 4.214, 11.321], [-17.915, 1.915, 11.321], [-13.049, 2.682, 11.321], [-8.184, 3.448, 11.321], [-2.433, -0.383, 11.321], [-17.03, -2.682, 11.321], [-12.165, -1.915, 11.321], [-7.299, -1.149, 11.321], [-1.253, 2.171, 11.321], [-15.851, -0.128, 11.321], [-10.985, 0.638, 11.321], [-6.119, 1.405, 11.321], [-2.138, 6.768, 11.321], [-16.736, 4.469, 11.321], [-11.87, 5.236, 11.321], [-7.004, 6.002, 11.321], [-5.75, 3.831, 9.865], [-0.885, 4.597, 9.865], [-15.482, 2.298, 9.865], [-10.616, 3.065, 9.865], [-4.866, -0.766, 9.865], [0.0, 0.0, 9.865], [-14.598, -2.298, 9.865], [-9.732, -1.532, 9.865], [-3.686, 1.788, 9.865], [-18.284, -0.511, 9.865], [-13.418, 0.255, 9.865], [-8.552, 1.022, 9.865], [-4.571, 6.385, 9.865], [-19.168, 4.086, 9.865], [-14.303, 4.852, 9.865], [-9.437, 5.619, 9.865], [-8.184, 3.448, 8.414], [-3.318, 4.214, 8.414], [-17.915, 1.915, 8.414], [-13.049, 2.682, 8.414], [-7.299, -1.149, 8.414], [-2.433, -0.383, 8.414], [-17.03, -2.682, 8.414], [-12.165, -1.915, 8.414], [-6.119, 1.405, 8.414], [-1.253, 2.171, 8.414], [-15.851, -0.128, 8.414], [-10.985, 0.638, 8.414], [-7.004, 6.002, 8.414], [-2.138, 6.768, 8.414], [-16.736, 4.469, 8.414], [-11.87, 5.236, 8.414], [-10.616, 3.065, 7.05], [-5.75, 3.831, 7.05], [-0.885, 4.597, 7.05], [-15.482, 2.298, 7.05], [-9.732, -1.532, 7.05], [-4.866, -0.766, 7.05], [0.0, 0.0, 7.05], [-14.598, -2.298, 7.05], [-8.552, 1.022, 7.05], [-3.686, 1.788, 7.05], [-18.284, -0.511, 7.05], [-13.418, 0.255, 7.05], [-9.437, 5.619, 7.05], [-4.571, 6.385, 7.05], [-19.168, 4.086, 7.05], [-14.303, 4.852, 7.05]]}}], "notes_on_the_results": {"notes": ["in the first cell, the contact's top atoms have rearranged, by up to 0.73 Å over the learned potential's relaxation and DFT's, while the slab's underside was held flat, so the barriers and the step in the vacuum level include any change that this makes in the contact", "in the first cell, the atoms of the sheet's lowest plane lie from 1.22 to 2.86 Å over the contact's top plane, and the barriers are means over places that differ by up to 0.34 eV", "in the second cell, the contact's top atoms have rearranged, by up to 0.73 Å over the learned potential's relaxation and DFT's, while the slab's underside was held flat, so the barriers and the step in the vacuum level include any change that this makes in the contact", "in the second cell, the atoms of the sheet's lowest plane lie from 1.23 to 2.86 Å over the contact's top plane, and the barriers are means over places that differ by up to 0.34 eV", "a bond in the sheet has changed by over 10%, so the barriers only say where the free sheet's edges would lie"]}, "run_times": ["starting structure from the learned potential PET-MAD, 2 runs (147 to 163 atoms): 192 to 196 s each on 16 vCPUs (AMD EPYC, Intel Xeon).", "r²SCAN+rVV10 relaxation in our DFT code, 2 runs (147 to 163 atoms): 1,608 to 1,987 s each on 60 vCPUs (AMD EPYC).", "r²SCAN+rVV10 single point in our DFT code, 2 runs (147 to 163 atoms): 236 to 335 s each on 60 vCPUs (AMD EPYC).", "r²SCAN+rVV10 single points on the whole and its two parts in our DFT code, 2 runs (147 to 163 atoms): 769 to 1,288 s each on 60 vCPUs (AMD EPYC, Intel Xeon)."]}